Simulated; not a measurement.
{"formula": "YVO4", "space_group": "I4_1/amd", "property": "electronic permittivity and Born charges", "method": {"name": "HSE06 perturbation theory, with the ions held, on the structure from r²SCAN", "program": "dft", "known_error": "In our tests of HSE06 on 19 crystals without moments, the electronic permittivity was typically 2% from the measured one, and at worst 35% too low."}, "notes": ["The indices and the reflectance, at normal incidence, hold well below the gap and above the vibrations, and the polarisability is by Clausius and Mossotti's relation. A single permittivity is a mean over directions, and the single index and the reflectance follow from the mean electronic permittivity. The principal indices are listed lowest first, and the birefringence is their spread.", "Tensors have x along a and y in the plane of a and b, and a Born tensor is that of the atom at its site's listed position, with a row for each direction of the field.", "The structure's stability wasn't tested in HSE06.", "The remaining notes are on the crystal's structure and ground state.", "In our tests on thirteen oxides of pentavalent V, the gap in r²SCAN was from 13% narrower than the measured one to 30% wider, and more often wider."], "caution": "The crystal's structure or ground state is in some doubt; see the notes after the results.", "structure": {"origin_choice": 2, "cell": {"a": 7.129, "c": 6.284}, "sites": [["Y", "4a", 0, 0.75, 0.125], ["V", "4b", 0, 0.25, 0.375], ["O", "16h", 0, 0.066, 0.2014]], "relaxed_in": "r²SCAN", "starting_structure": "a measured one from the Crystallography Open Database"}, "values": {"electronic_permittivity": 3.77, "refractive_index": 1.94, "principal_refractive_indices": [1.88, 1.88, 2.056], "birefringence": 0.177, "reflectance_below_the_gap": 0.102, "electronic_polarisability_Å3_per_formula_unit": 9.14, "electronic_permittivity_tensor": [[3.53, 0, 0], [0, 3.53, 0], [0, 0, 4.23]], "born_charges_e": [{"site": "Y", "mean": 4.35, "tensor": [[4.12, 0, 0], [0, 4.12, 0], [0, 0, 4.82]]}, {"site": "V", "mean": 3.96, "tensor": [[3.52, 0, 0], [0, 3.52, 0], [0, 0, 4.86]]}, {"site": "O", "mean": -2.08, "tensor": [[-0.83, 0, 0], [0, -2.99, -1.21], [0, -1.19, -2.42]]}]}, "measured": ["The measured refractive index is 2.165, for light of 1,064 nm polarised along c, by the minimum deviation method, on a single crystal (Kuwano and Saito, The Review of Laser Engineering, 1990).", "The measured refractive index is 1.957, for light of 1,064 nm polarised in the basal plane, by the minimum deviation method, on a single crystal (Kuwano and Saito, The Review of Laser Engineering, 1990).", "An index that is measured with visible or near-infrared light lies above its long-wavelength limit, and the more so the nearer the light is to the gap.", "Measured: refractive index 2.1 (tetragonal, single crystal, average index).", "Measured: refractive index 1.98 (zircon type, at 589 nm, synthetic).", "Measured: size of the birefringence 0.2268 (single crystal, at 589 nm, positive uniaxial).", "Measured: size of the birefringence 0.23 (tetragonal, single crystal, at 589 nm)."], "ground_state": {"method": "r²SCAN", "program": "dft", "energy_above_hull_meV_per_atom": 0, "magnetic_order": "none"}, "notes_on_the_results": {"notes": ["The remaining notes are on the crystal's structure and ground state.", "Only estimates put some other structures of this formula higher, so one may still be lower. They rest on stored DFT results in the DFT code's r²SCAN and the DFT code's r²SCAN+rVV10, shifted by a fit to the scale of the DFT code's r²SCAN. Only the shift depends on structures that a learned potential relaxed."]}, "run_times": {"this_property": ["HSE06 single point (12 atoms, 3×3×3 k-mesh): 13 s on 16 vCPUs (Intel Xeon).", "HSE06 DFPT permittivity and Born charges with their ground state (12 atoms, 3×3×3 k-mesh): 81 s on 16 vCPUs (AMD EPYC).", "Together these used 25 vCPU-minutes."]}}